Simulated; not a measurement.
{"film": "amorphous InGaZnO₄ of low density (5.53 g/cm³)", "defect": "an oxygen vacancy", "method": "Plane-wave PAW DFT in VASP 6.6.1, with the potentials In_d, Ga_d_GW, Zn, O and H, at 450 eV, in a periodic amorphous cell of about 72 metal atoms, made self-consistent at the one k-point (¼, ¼, ¼). Each run begins with a rough one in PBEsol, which in a charged cell gives a BRMIX warning, as it starts from neutral atoms. Every run is a single point at a structure that r²SCAN relaxed in our DFT code, in a cell that a learned potential had quenched. A defect's structure is a minimum from a search about one site. It needn't be the lowest there, nor its charge the stable one. The cell has one defect for about 100 O, and a uniform background cancels any charge. Its O are matched to the perfect film's by the least movement, which also names any vacant site, and a distance from the defect is from the nearest of that site and its H. The O K edge is the absorption of X-rays by one O's 1s electron, in the dipole approximation, as the mean of three polarisations. The cell is made self-consistent, without spin, with a whole 1s electron or half of one taken from that O and from the cell, in the meta-GGA r²SCAN or LAK. With that density held, the empty levels are found at four special k-points. A line's energy is its level, plus the cost in total energy of the whole hole in the same functional, plus one constant for each method, which puts crystalline ZnO's highest peak at 537.6 eV, the median of seven published spectra, which span 1.1 eV. Lines are Gaussians, 1 eV wide at half height, and there are no vibrations or excitations of a second electron. Everything is for 528 to 548 eV. The edge is where the cross-section first reaches 0.25 Mb, the mean energy is weighted by it, and a peak is a maximum that stands out by 3% of the highest. An initial-state shift is the depth of r²SCAN's 1s level with no hole, less the mean in the perfect cell. For that, the levels of the half of the atoms that lie furthest from the defect are aligned with the perfect cell's. The O is the hydroxyl's, or at a vacancy the one within 4 Å whose level the vacancy changes most, up or down. It's compared with the O at the same site of the perfect film. A film's spectrum would be the mean over all its O. The initial-state shifts aren't corrected for the charged defect's periodic images or background. In, Ga and Zn count as bonded to O within 2.65, 2.35 and 2.5 Å, and to H within 2.45, 2.2 and 2.25, and H to O within 1.3.", "film's_making": "The film is modelled by 8 cubic, periodic and stoichiometric cells of 168 atoms, with no surface and no hydrogen of their own. A learned potential cooled each from a melt, at 10 K/ps from 1,900 to 700 K, in a swollen box that it then released, which left it less dense, with wider voids. r²SCAN relaxed the cells to zero pressure, though a cube keeps a shear stress of about 1 GPa, and aged them: it put a vacancy (neutral, and +2) or a proton at each O, or a hydride beside each metal atom, relaxed, undid that and relaxed again, and kept any form that was over 0.04 eV lower with no O–O or metal–metal bond. A wider search can still find lower ones. A sputtered or ALD film isn't made so, and its structure may differ.", "known_errors": "At three sites in r²SCAN with a whole hole, a 3×3×3 mesh in place of the four k-points changed the cross-section by 1% on average, and moved the edge and peaks by at most 0.1 eV, though a faint peak can come or go. No larger cell was tried, and no second code has repeated a spectrum.", "lab_check": "Six measured peaks of crystalline β-Ga₂O₃, In₂O₃ and Mg(OH)₂ were compared with our nearest ones. On the scale that we had fixed beforehand, from the highest peaks of ZnO and MgO, r²SCAN's with a whole hole were 1.0 eV off on average, or 30% of the peaks' spacing, which misses our bar of 15%. That matched different peaks of MgO, so after seeing the spectra we set the scale here on ZnO alone. On it the miss is 0.5 eV (15%) with a whole hole in either functional, which is no fresh test. Half a hole does as well on the oxides, but gives no separate first peak in the hydroxide. The heights weren't checked, and we found no measured spectrum of a film like these or of a defect.", "series": "O K edges: oxygen vacancies in amorphous InGaZnO₄ of low density (5.53 g/cm³)", "cell": {"name": "cell 5, site 101", "atoms_with_no_defect": "In24 Ga24 Zn24 O96", "side_Å": 13.09, "film's_density_g/cm³": 5.53}, "charge": "+2", "metals_about_the_vacant_site_in_the_perfect_film": "In2Ga", "atoms_within_4_Å_of_the_defect_or_described_below,_by_their_numbers_in_this_cell,_xyz_in_Å": "the vacant site: 0.00 0.00 0.00; In 14: -1.46 -1.39 0.66; O 72: 1.97 0.68 -1.08; O 114: 0.60 -2.13 0.87; In 6: 2.08 -1.28 -0.52; Ga 46: 0.64 1.80 -1.78; O 110: -0.90 -0.62 2.53; O 157: 0.23 2.80 -0.34; O 128: -0.32 0.63 -2.75; O 113: -1.44 -2.34 -1.36; Ga 26: 0.64 -1.56 2.73; O 111: -2.02 2.08 1.53; O 146: -3.27 -0.60 0.06; O 82: 1.42 -2.86 -1.61; O 103: -2.42 2.38 -1.19; O 164: 2.14 -0.54 2.86; Zn 62: -1.30 1.19 3.15; Ga 36: -1.54 3.34 0.26; Zn 51: -3.46 1.29 0.09; Zn 65: -2.09 1.40 -2.90; Zn 71: 1.91 1.38 3.05; O 131: 2.48 2.58 1.58; Ga 41: -0.50 -2.51 -2.96; In 3: 3.36 2.07 -0.46; Zn 61: -3.14 -1.40 -1.98", "about_this_form": ["The perfect film here is a lower form of the cell, to which the search for this defect led.", "The film doesn't go back once this defect is undone, so its changes include a lasting rearrangement."], "O": "atom 72", "is": "the most changed O within 4 Å", "neighbours_(and_how_many_O_each_metal_has)": "Ga at 1.88 Å (4 O), In at 2.04 Å (4 O), In at 2.07 Å (5 O)", "from_the_defect_Å": 2.35, "in_the_perfect_film": "Ga at 1.87 Å (4 O), In at 2.02 Å (5 O), In at 2.14 Å (5 O)", "moved_from_there_Å": 0.3, "initial-state_shift_in_r²SCAN_eV": 0.65, "of_which_the_change_from_the_perfect_film_eV": 0.68, "absorption_in_the_perfect_film": {"cross-section_in_Mb_at_every_0.5_eV_from_528_eV": {"r²SCAN, whole hole": "0.00 0.00 0.00 0.00 0.00 0.03 0.10 0.22 0.37 0.60 0.83 0.81 0.70 0.77 0.87 0.80 0.69 0.69 0.77 0.86 0.81 0.75 0.65 0.54 0.49 0.47 0.46 0.41 0.37 0.34 0.33 0.33 0.37 0.41 0.40 0.38 0.37 0.36 0.36 0.36 0.36", "r²SCAN, half a hole": "0.00 0.00 0.00 0.00 0.01 0.05 0.12 0.22 0.35 0.57 0.81 0.84 0.74 0.77 0.87 0.84 0.77 0.81 0.94 0.99 0.95 0.95 0.87 0.73 0.64 0.62 0.62 0.56 0.47 0.43 0.41 0.41 0.45 0.46 0.46 0.44 0.42 0.42 0.41 0.40 0.41", "LAK, whole hole": "0.00 0.00 0.00 0.00 0.00 0.03 0.11 0.22 0.37 0.60 0.81 0.79 0.71 0.80 0.89 0.78 0.67 0.66 0.74 0.81 0.75 0.70 0.62 0.52 0.46 0.44 0.45 0.42 0.37 0.34 0.33 0.34 0.38 0.40 0.38 0.37 0.37 0.35 0.34 0.33 0.35"}, "peaks_in_eV_(and_Mb)": {"r²SCAN, whole hole": "533.2 (0.85), 535.0 (0.87), 537.5 (0.86), 544.7 (0.41)", "r²SCAN, half a hole": "533.3 (0.86), 535.1 (0.88), 537.3 (0.99), 544.5 (0.46)", "LAK, whole hole": "533.2 (0.83), 535.0 (0.89), 537.5 (0.81), 544.4 (0.40)"}, "edge_eV": {"r²SCAN, whole hole": 531.62, "r²SCAN, half a hole": 531.65, "LAK, whole hole": 531.61}, "mean_energy_eV": {"r²SCAN, whole hole": 538.5, "r²SCAN, half a hole": 538.75, "LAK, whole hole": 538.45}}, "absorption_with_the_defect": {"cross-section_in_Mb_at_every_0.5_eV_from_528_eV": {"r²SCAN, whole hole": "0.00 0.00 0.00 0.00 0.00 0.01 0.06 0.16 0.31 0.59 0.85 0.95 0.91 0.88 0.99 1.02 0.78 0.59 0.59 0.67 0.60 0.52 0.52 0.47 0.38 0.31 0.35 0.43 0.51 0.54 0.46 0.39 0.39 0.42 0.42 0.39 0.36 0.38 0.41 0.41 0.40", "r²SCAN, half a hole": "0.00 0.00 0.00 0.00 0.00 0.02 0.07 0.18 0.31 0.48 0.67 0.87 0.97 0.97 1.14 1.21 0.95 0.75 0.82 0.89 0.74 0.65 0.65 0.57 0.44 0.42 0.47 0.56 0.65 0.60 0.49 0.47 0.49 0.49 0.46 0.42 0.43 0.46 0.47 0.45 0.44", "LAK, whole hole": "0.00 0.00 0.00 0.00 0.00 0.02 0.10 0.18 0.33 0.60 0.85 0.94 0.91 0.92 1.04 0.97 0.70 0.55 0.55 0.62 0.56 0.51 0.50 0.45 0.36 0.31 0.35 0.43 0.49 0.51 0.43 0.37 0.39 0.42 0.41 0.38 0.36 0.38 0.40 0.39 0.38"}, "peaks_in_eV_(and_Mb)": {"r²SCAN, whole hole": "533.5 (0.95), 535.3 (1.05), 537.5 (0.67), 542.4 (0.54), 544.7 (0.42)", "r²SCAN, half a hole": "535.3 (1.22), 537.4 (0.89), 542.1 (0.65)", "LAK, whole hole": "533.5 (0.94), 535.1 (1.05), 537.5 (0.62), 542.3 (0.51), 544.6 (0.43)"}, "edge_eV": {"r²SCAN, whole hole": 531.84, "r²SCAN, half a hole": 531.78, "LAK, whole hole": 531.79}, "mean_energy_eV": {"r²SCAN, whole hole": 538.58, "r²SCAN, half a hole": 538.8, "LAK, whole hole": 538.5}}, "change_from_the_perfect_film_eV": {"edge": {"r²SCAN, whole hole": 0.22, "r²SCAN, half a hole": 0.13, "LAK, whole hole": 0.18}, "mean energy": {"r²SCAN, whole hole": 0.08, "r²SCAN, half a hole": 0.04, "LAK, whole hole": 0.05}}, "run_times": ["r²SCAN ground state, with core levels and field gradients, in VASP, 2 runs (167 to 168 atoms): 627 to 809 s each on 16 vCPUs (AMD EPYC).", "r²SCAN single point with a core hole, and its absorption at that density, in VASP, 2 runs (167 to 168 atoms): 2,217 to 2,371 s each on 16 vCPUs (AMD EPYC, Intel Xeon).", "r²SCAN single point with half a core hole, and its absorption at that density, in VASP, 2 runs (167 to 168 atoms): 1,951 to 2,264 s each on 16 vCPUs (AMD EPYC, Intel Xeon).", "LAK single point with a core hole, and its absorption at that density, in VASP, 2 runs (167 to 168 atoms): 1,788 to 2,962 s each on 16 vCPUs (AMD EPYC, Intel Xeon).", "LAK ground state, with core levels and field gradients, in VASP, 2 runs (167 to 168 atoms): 714 to 949 s each on 16 vCPUs (AMD EPYC, Intel Xeon)."]}